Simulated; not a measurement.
{"material": "amorphous Sb₁₆Si₁₀S₆₆.₆Te₇.₄", "family": "chalcogenide glasses", "design": {"Ge": 0, "As": 0, "Sb": 16, "Si": 10, "Ga": 0, "chalcogens": {"S": 90, "Te": 10}}, "nominal_atomic_percent": {"Sb": 16, "Si": 10, "S": 66.6, "Te": 7.4}, "method": "Two learned potentials were used, both NEPs fitted to r²SCAN-D3. The second is the first, fitted further with 1,739 structures of Sb with S, Se or Te. The first cooled 16 melts of about 400 atoms from 1400 K at 0.5 K/ps in LAMMPS. The second cooled 16 melts of about 400 atoms from 1400 K at 0.5 K/ps in LAMMPS. The melts were cooled under 0.1 GPa, which was then released. The density and the number density are the first potential's, at 300 K, over the 16 of its glasses that stayed amorphous. The neighbours are the second's, at 300 K, over the 16 of its own that stayed amorphous, and its density is given apart, as that hasn't been compared with measurements. The mean coordination counts an atom's neighbours, which lie within 1.18 times the sum of the covalent radii. The neighbours are counted in the same way. The rest are means over small cells of about 80 atoms, which the second potential quenched faster, at its own density. r²SCAN-D3 in the DFT code relaxed the atoms without spin, with the volume held, and HSE06 was run on the result. A gap lies between a cell's highest filled and lowest empty levels at Γ. The gap without tail states leaves about four orbitals per hundred atoms out of each band. The formation energy is from the elements' crystals, with no correction. The quench is many orders of magnitude faster than any real melt's, and the glass has no hydrogen or pores, so a deposited film may be denser or lighter. This composition may crystallise or unmix when it is really melted. The potentials' structures are approximate, which can leave the gaps a little too narrow, and the second's haven't been compared with measurements. No glass with Sb and without Ge was compared with measurements. In such selenides the first potential has given Sb four Se at 2.72 Å, where measured Ge–Ga–Sb–Se glasses have three at 2.58 Å, so its network, and with it the density, may be an artefact.", "check_against_measurements": {"summary": "This method's density was compared with 44 bulk chalcogenide glasses. It was 5% low on average and 12% low at worst, and a change between any two was off by 4.4% (root mean square). Between like glasses of one series it did no better than keeping the volume of an atom constant. The error follows the composition, for a reason that is unchecked. Ge–As–Se glasses with at most 25% Ge and at least 60% Se were 6 to 10% too light and GeS₂ 12%, while selenides with 33 to 40% Ge were within 2%, glasses with Ga within about 3%, and tellurides 0 to 5% too light. The number density is the same quantity over the known mean mass, so it has the same errors. No deposited film was compared, and nor was any gap, formation energy or coordination number.", "properties": {"density": {"bar": "met", "least_change_taken_as_resolved": "13%"}, "number density": {"bar": "met", "least_change_taken_as_resolved": "13%"}}}, "density_g_per_cm3": {"mean": 3.089, "standard_error": 0.01}, "atoms_per_nm3": {"mean": 35.044, "standard_error": 0.105}, "mean_coordination": {"mean": 2.373, "standard_error": 0.002}, "formation_energy_ev_per_atom": {"mean": -0.245, "standard_error": 0.005}, "r2scan_gap_ev": null, "r2scan_gap_without_tail_states_ev": {"mean": 1.921, "standard_error": 0.054}, "hse06_gap_ev": null, "hse06_gap_without_tail_states_ev": {"mean": 2.503, "standard_error": 0.063}, "each_glass_density_g_per_cm3": [3.024, 3.1, 3.071, 3.105, 3.054, 3.113, 3.093, 3.132, 3.099, 3.126, 3.124, 3.068, 3.123, 3.033, 3.027, 3.134], "neighbours": {"Sb": {"Sb": {"number": 0.004, "distance_angstrom": 3.264}, "Si": {"number": 0.002, "distance_angstrom": 2.912}, "S": {"number": 3.031, "distance_angstrom": 2.495}, "Te": {"number": 0.023, "distance_angstrom": 2.936}}, "Si": {"Sb": {"number": 0.003, "distance_angstrom": 2.912}, "Si": {"number": 0.013, "distance_angstrom": 2.575}, "S": {"number": 4.0, "distance_angstrom": 2.132}}, "S": {"Sb": {"number": 0.728, "distance_angstrom": 2.495}, "Si": {"number": 0.601, "distance_angstrom": 2.132}, "S": {"number": 0.503, "distance_angstrom": 2.055}, "Te": {"number": 0.162, "distance_angstrom": 2.459}}, "Te": {"Sb": {"number": 0.051, "distance_angstrom": 2.936}, "S": {"number": 1.456, "distance_angstrom": 2.459}, "Te": {"number": 0.578, "distance_angstrom": 2.808}}}, "small_cells": {"asked": 6, "relaxed": 6, "with_hse06": 6, "whose_relaxation_ended_early": 0, "with_crystalline_order": 0}, "second_potentials_density_g_per_cm3": {"mean": 3.07, "standard_error": 0.007}, "notes_on_the_results": {"why_null": "Values of r2scan_gap_ev and hse06_gap_ev that aren't known to be sound are left out."}, "run_times": ["the first learned potential's quench at 0.5 K/ps in LAMMPS, 4 melts to a run, 4 runs (399 to 401 atoms): 6,005 to 6,737 s each on 4 vCPUs (AMD EPYC).", "the second learned potential's quench at 0.5 K/ps in LAMMPS, 16 melts to a run: 4,728 s on 16 vCPUs (Intel Xeon).", "the second learned potential's quench of small cells in LAMMPS, 6 cells to a run: 139 s on 8 vCPUs (AMD EPYC).", "r²SCAN-D3 relaxation of the atoms in the DFT code, 6 cells to a run: 246 s on 16 vCPUs (AMD EPYC).", "HSE06 single point, 6 cells to a run: 165 s on 16 vCPUs (Intel Xeon).", "r²SCAN-D3 single point, 6 cells to a run: 88 s on 16 vCPUs (Intel Xeon)."]}